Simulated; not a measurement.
{"formula": "Hf2Mn4Al3C3", "space_group": "C2/c", "property": "magnetic ground state among collinear orders", "method": {"name": "r²SCAN", "program": "dft", "known_error": "On metals of V to Ni other than oxides and halides in our tests, it told rightly whether a magnet has a net moment or is an antiferromagnet in 82 of 96, made strong magnets' net moments 14% too large on average, and gave moments to 13 of 22 that have no magnetic order. Its competing phases and elements may have used any of our builds. Put on one zero, their energies agreed within 0.13 meV per atom in nine of ten, but about one magnetic run in fifty ended in another state."}, "notes": ["The moments are spins alone, and a site's is that within a sphere whose radius is about 0.4 of its atom's shortest bond.", "A label such as Mn1 counts that element's sites, in the structure's order.", "The values with spin–orbit coupling rest on a further run, with no atom moved and the spins started along c. All the others leave it out.", "The polarisation is averaged over about 0.1 eV.", "Moments that are too large can reverse the polarisation's sign, as they do in iron.", "In our tests r²SCAN made most magnetic metals' net moments too large, a few by over half. A weak moment can be several times too large, and even a large one may not be real."], "caution": "Some of these results are doubtful; see the notes after them.", "values": {"magnetic_order": "ferrimagnetic", "kind_of_order_is_decided_in_this_method": true, "net_moment_μB_per_formula_unit": 0.01, "magnetisation_T": 0.001, "site_moments_μB": {"Mn1": 2.2, "Mn2": -2.2}, "spin_polarisation_at_fermi_level_percent": 0, "with_spin_orbit": {"sizes_of_spin_moments_μB": {"Mn": 2.2}, "net_spin_moment_μB_per_formula_unit": 0.06}, "without_it_on_the_same_k_points": {"sizes_of_spin_moments_μB": {"Mn": 2.2}, "net_spin_moment_μB_per_formula_unit": 0.06}, "list_of_orders": [{"order": "the ground state's order (spins opposed in all of the Mn1–Mn2 pairs at 2.65 Å, none of the Mn2–Mn2 pairs at 2.67 Å and none of the Mn1–Mn1 pairs at 2.67 Å)", "energy_meV_per_magnetic_atom": -29}, {"order": "spins opposed in all of the Mn1–Mn2 pairs at 2.65 Å, none of the Mn2–Mn2 pairs at 2.67 Å and all of the Mn1–Mn1 pairs at 2.67 Å", "energy_meV_per_magnetic_atom": -24}, {"order": "spins opposed in half of the Mn1–Mn2 pairs at 2.65 Å, half of the Mn2–Mn2 pairs at 2.67 Å and half of the Mn1–Mn1 pairs at 2.67 Å", "energy_meV_per_magnetic_atom": -17.6}, {"order": "parallel spins", "energy_meV_per_magnetic_atom": 0}]}, "structure": {"cell": {"a": 8.972, "b": 5.21, "c": 13.161, "beta": 103.31}, "sites": [["Hf", "8f", 0.0459, 0.0834, 0.8875], ["Mn", "8f", 0.1086, 0.4132, 0.0784], ["Mn", "8f", 0.2263, 0.417, 0.4216], ["Al", "4e", 0, 0.4302, 0.25], ["Al", "8f", 0.2431, 0.1594, 0.2496], ["C", "4c", 0.25, 0.25, 0], ["C", "8f", 0.0857, 0.2574, 0.5]], "relaxed_in": "r²SCAN", "starting_structure": "a calculated one from the Open Quantum Materials Database"}, "ground_state": {"method": "r²SCAN", "program": "dft", "energy_above_hull_meV_per_atom": 104}, "notes_on_the_results": {"notes": ["By their coarse meshes of k-points, the list's energies can be several meV off.", "Its opposed Mn moments are equal, as in an antiferromagnet, and it counts as ferrimagnetic only because no symmetry relates their sites. Spins are parallel out to 2.66 Å, and opposed in all of the Mn1–Mn2 pairs at 2.68 Å and in all at 2.98 Å.", "This is the lowest state found from 60 collinear starts. The list's distances and energies, per Mn, are from rougher runs with fewer k-points, on the structure relaxed from parallel spins. With the two compared states relaxed and with the full k-points, this state lies 38 meV per Mn below parallel spins. The list leaves out further states, from −13.0 up."]}}